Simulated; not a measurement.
{"formula": "CoRh2Al3", "space_group": "P4/mmm", "property": "phonon-limited electrical resistivity", "method": {"name": "An attempt at harmonic phonons and their coupling to the electrons by linear response in r²SCAN, without spin–orbit coupling, and then at the Boltzmann equation, whose result our own script scales to the converged plasma energy", "program": "dft", "known_error": "In our tests it gave 0.35 to 1.6 times the measured resistivities of 37 compounds, and typically 0.85 times."}, "notes": ["Co and Rh are ordered here on sites with like surroundings, over which a real sample may mix them at random. The resistivity is the ordered model's. Scattering by disorder is left out, and can far outweigh the phonons', so the disordered alloy's may be many times higher.", "The remaining notes are on the crystal's structure and ground state.", "r²SCAN puts the magnetic metals Cr, Fe and Co too low in energy beside many of their compounds, so one that has been made can seem unstable, most of all where that element is among its competing phases.", "r²SCAN can give a metal moments that are too large, or that the real one lacks, and can choose the wrong order."], "caution": "Some of these results are doubtful; see the notes after them.", "values": {"resistivity_300K_microohm_cm": null}, "structure": {"cell": {"a": 2.945, "c": 8.734}, "sites": [["Co", "1a", 0, 0, 0], ["Rh", "2g", 0, 0, 0.3287], ["Al", "1d", 0.5, 0.5, 0.5], ["Al", "2h", 0.5, 0.5, 0.1546]], "relaxed_in": "r²SCAN", "starting_structure": "a calculated one from the Alexandria database"}, "ground_state": {"method": "r²SCAN", "program": "dft", "energy_above_hull_meV_per_atom": 3, "magnetic_order": "ferromagnetic", "kind_of_order_is_decided_in_this_method": false}, "notes_on_the_results": {"notes": ["No value is given. The ground state has moments, which a run in PBEsol didn't keep, and this calculation is of the crystal without them.", "The run's numbers follow all the same. They may be far off.", "The DFT code relaxed the crystal again in r²SCAN, where its volume is 0.3% smaller. Linear response gave its harmonic phonons and their coupling to the electrons, on a mesh that stands for a supercell 12 Å wide. The electrons' smearing of 0.4 eV, with which the phonons were calculated, can hide a weak charge-density wave. For the sums over the Fermi surface, the phonons and their coupling were interpolated onto a much denser mesh.", "By the Boltzmann equation, phonons give a perfect crystal 5.80 μΩ cm at 300 K, as the inverse of its mean conductivity. It is 5.54 in the plane of a and b, and 6.40 along c.", "Carriers, in r²SCAN: a plasma energy of 4.01 eV, 0.37 states per eV per atom at the Fermi level, and a root mean square speed of 0.46 × 10⁶ m/s. The plasma energy is a root mean square over directions. It is 4.19 in the plane of a and b, and 3.64 along c. The density of states is averaged over much less than 0.1 eV, and a mean over that range differs from it.", "Scattering: λ = 0.12, and λ_tr = 0.10 with each collision counted by how much it turns the current. Half of λ_tr comes from phonons under 25.3 meV. The lifetime, by Drude's formula, is 52.4 fs.", "In μΩ cm, the resistivity is 1207 λ_tr over the square of the plasma energy in eV, times 0.89 for how fully 300 K excites the phonons, and times 0.89 for the rest: the current favours the states that scatter least, and the bands change within kT of the Fermi level. With only the temperature and the phonons' excitation changed, as in Ziman's formula, it rises by 0.406% per K at 300 K, and falls to 0.55 μΩ cm at 77 K, where that formula errs high. Half of the resistivity at 77 K comes from phonons under 20.3 meV.", "The mean free path, weighted by the current, is 55.8 nm. A square wire 8 nm wide along a, the best of three directions at right angles, would have 33.6 μΩ cm, if its walls scatter every electron diffusely. Wires in other directions may differ: in our two tests on cubic metals, they gave up to 7% more in NiAl, and about twice as much in ReO₃.", "By Drude's formula, the resistivity is scaled from the plasma energy on the Fermi surface's mesh to the converged one. The mean free path isn't scaled, and its change with the mesh isn't given. With an eighth of the points on the mesh for the Fermi surface, the resistivity comes out 1% lower, and the wire's differs by under 1%. The full mesh's density of states is within 3% of the converged one. The phonons' own mesh wasn't refined. At q = (0, 0, 0.5), q = (0.5, 0, 0.5) and q = (0.5, 0.5, 0.5) in the reciprocal axes of the cell that is given, where a distortion would double the primitive cell, the phonons are merely interpolated, so an instability there could be missed.", "The remaining notes are on the crystal's structure and ground state.", "The magnetic order is undecided, since the lowest states are too close to rank with confidence."]}, "run_times": {"this_property": ["r²SCAN single point, 2 runs (6 atoms): 7 s (128 k-points) and 15 s (1,152 k-points) on 4 vCPUs (Intel Xeon).", "r²SCAN relaxation (6 atoms, 486 k-points, 5 steps): 16 s on 4 vCPUs (Intel Xeon).", "r²SCAN DFPT electron–phonon coupling with its ground state, Boltzmann resistivity and Eliashberg equations (6 atoms, 432 k-points, 16-point q-mesh, 16,000-point fine k- and q-mesh): 17 min on 16 vCPUs (AMD EPYC).", "Together these used 4.7 vCPU-hours."]}}